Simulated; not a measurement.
{"series": "Core levels after adsorption of Ru(EtCp)2 on α-Al₂O₃(0001)", "what_changes": "how the surface is ended", "about": "These values are gathered from the members' own records, and the series may have further members that aren't given here. A pair of members is compared in the methods that have both. The methods disagree on it if two put it in opposite orders, each by more than any stated margin, and it's otherwise too close to tell if one is within that margin. Signs are counted likewise. A percentage is null where the mean size is within the margin. Agreement between methods doesn't show that they're right.", "quantities": [{"quantity": "Ru 3d5/2 binding energy from the clean face's vacuum level, in eV", "methods_and_checks": ["Plane-wave PAW DFT in VASP 6.6.1, as the difference of total energies with and without a core hole, corrected on a surface for the hole's periodic images. Each functional takes the same structure, which r²SCAN+rVV10 in our DFT code relaxed, mostly from a learned potential's proposal. Each element's binding energies are tied to one measured line, so the functionals' agreement on their size shows little, and it's their changes between members that test them. The runs have a frozen core, and on our test molecules r²SCAN's 2p shifts of Al, Si, P and S were on average 6 to 7% larger than all-electron PySCF's, by up to 0.6 eV, and some metals' were off by as large a share or more. A small shift whose initial- and final-state parts nearly cancel can be off by a larger one. A member with unlike atoms of an element gives the sort that its note names. Unless the quantity names an element, that atom can be of another element from one member to the next, as the one that binds comes first. Outside metals each face has its own zero, its vacuum level, so a change of binding energy between faces includes that of their potentials, and spectra wouldn't show it as it stands. Members can differ in their site and coverage, and their own records have the known errors."], "members": [{"member": "bare α-Al₂O₃(0001)", "note": "3d5/2 of Ru in Ru(EtCp)2, bonded to 10 C, and to Al of the surface; its sort is unchecked against measurements", "r²SCAN": 286.17, "HSE06": 286.15, "PBEsol": 286.06}, {"member": "hydroxylated α-Al₂O₃(0001), with 15.3 bridging OH per nm²", "note": "3d5/2 of Ru in Ru(EtCp)2 (which has no bond to the surface), bonded to 10 C; its sort is unchecked against measurements", "r²SCAN": 284.71, "HSE06": 284.7, "PBEsol": 284.62}], "agreement": {"margin": 0.1, "all methods": {"on_each_member's_sign": {"agree": 2, "disagree": 0}, "on_each_pair's_order": {"agree": 1, "disagree": 0}}, "HSE06 against r²SCAN": {"on_each_member's_sign": {"agree": 2, "disagree": 0}, "on_each_pair's_order": {"agree": 1, "disagree": 0}, "mean_difference": -0.015, "mean_absolute_difference_as_percent_of_the_mean_size": 0.0, "mean_absolute_difference_in_changes_between_members_as_percent_of_their_mean_size": 0.7}, "PBEsol against r²SCAN": {"on_each_member's_sign": {"agree": 2, "disagree": 0}, "on_each_pair's_order": {"agree": 1, "disagree": 0}, "mean_difference": -0.1, "mean_absolute_difference_as_percent_of_the_mean_size": 0.0, "mean_absolute_difference_in_changes_between_members_as_percent_of_their_mean_size": 1.4}}}, {"quantity": "shift from free Ru(EtCp)2's Ru bonded to 10 C, in eV", "methods_and_checks": ["Plane-wave PAW DFT in VASP 6.6.1, as the difference of total energies with and without a core hole, corrected on a surface for the hole's periodic images. Each functional takes the same structure, which r²SCAN+rVV10 in our DFT code relaxed, mostly from a learned potential's proposal. Each element's binding energies are tied to one measured line, so the functionals' agreement on their size shows little, and it's their changes between members that test them. The runs have a frozen core, and on our test molecules r²SCAN's 2p shifts of Al, Si, P and S were on average 6 to 7% larger than all-electron PySCF's, by up to 0.6 eV, and some metals' were off by as large a share or more. A small shift whose initial- and final-state parts nearly cancel can be off by a larger one. A member with unlike atoms of an element gives the sort that its note names. Unless the quantity names an element, that atom can be of another element from one member to the next, as the one that binds comes first. Outside metals each face has its own zero, its vacuum level, so a change of binding energy between faces includes that of their potentials, and spectra wouldn't show it as it stands. Members can differ in their site and coverage, and their own records have the known errors."], "members": [{"member": "bare α-Al₂O₃(0001)", "note": "3d5/2 of Ru in Ru(EtCp)2, bonded to 10 C, and to Al of the surface; counted from free Ru(EtCp)2's Ru bonded to 10 C; its sort is unchecked against measurements", "r²SCAN": 0.69, "HSE06": 0.66, "PBEsol": 0.63}, {"member": "hydroxylated α-Al₂O₃(0001), with 15.3 bridging OH per nm²", "note": "3d5/2 of Ru in Ru(EtCp)2 (which has no bond to the surface), bonded to 10 C; counted from free Ru(EtCp)2's Ru bonded to 10 C; its sort is unchecked against measurements", "r²SCAN": -0.77, "HSE06": -0.79, "PBEsol": -0.8}], "agreement": {"margin": 0.1, "all methods": {"on_each_member's_sign": {"agree": 2, "disagree": 0}, "on_each_pair's_order": {"agree": 1, "disagree": 0}}, "HSE06 against r²SCAN": {"on_each_member's_sign": {"agree": 2, "disagree": 0}, "on_each_pair's_order": {"agree": 1, "disagree": 0}, "mean_difference": -0.025, "mean_absolute_difference_as_percent_of_the_mean_size": 3.4, "mean_absolute_difference_in_changes_between_members_as_percent_of_their_mean_size": 0.7}, "PBEsol against r²SCAN": {"on_each_member's_sign": {"agree": 2, "disagree": 0}, "on_each_pair's_order": {"agree": 1, "disagree": 0}, "mean_difference": -0.045, "mean_absolute_difference_as_percent_of_the_mean_size": 6.2, "mean_absolute_difference_in_changes_between_members_as_percent_of_their_mean_size": 2.1}}}, {"quantity": "C 1s binding energy from the clean face's vacuum level, in eV", "methods_and_checks": ["Plane-wave PAW DFT in VASP 6.6.1, as the difference of total energies with and without a core hole, corrected on a surface for the hole's periodic images. Each functional takes the same structure, which r²SCAN+rVV10 in our DFT code relaxed, mostly from a learned potential's proposal. Each element's binding energies are tied to one measured line, so the functionals' agreement on their size shows little, and it's their changes between members that test them. The runs have a frozen core, and on our test molecules r²SCAN's 2p shifts of Al, Si, P and S were on average 6 to 7% larger than all-electron PySCF's, by up to 0.6 eV, and some metals' were off by as large a share or more. A small shift whose initial- and final-state parts nearly cancel can be off by a larger one. A member with unlike atoms of an element gives the sort that its note names. Unless the quantity names an element, that atom can be of another element from one member to the next, as the one that binds comes first. Outside metals each face has its own zero, its vacuum level, so a change of binding energy between faces includes that of their potentials, and spectra wouldn't show it as it stands. Members can differ in their site and coverage, and their own records have the known errors."], "members": [{"member": "bare α-Al₂O₃(0001)", "note": "1s of C in Ru(EtCp)2, bonded to H, 2 C and Ru; its sort is unchecked against measurements", "r²SCAN": 290.15, "HSE06": 290.23, "PBEsol": 290.24}, {"member": "hydroxylated α-Al₂O₃(0001), with 15.3 bridging OH per nm²", "note": "1s of C in Ru(EtCp)2 (which has no bond to the surface), bonded to H, 2 C and Ru; its sort is unchecked against measurements", "r²SCAN": 288.88, "HSE06": 288.95, "PBEsol": 288.98}], "agreement": {"margin": 0.1, "all methods": {"on_each_member's_sign": {"agree": 2, "disagree": 0}, "on_each_pair's_order": {"agree": 1, "disagree": 0}}, "HSE06 against r²SCAN": {"on_each_member's_sign": {"agree": 2, "disagree": 0}, "on_each_pair's_order": {"agree": 1, "disagree": 0}, "mean_difference": 0.075, "mean_absolute_difference_as_percent_of_the_mean_size": 0.0, "mean_absolute_difference_in_changes_between_members_as_percent_of_their_mean_size": 0.8}, "PBEsol against r²SCAN": {"on_each_member's_sign": {"agree": 2, "disagree": 0}, "on_each_pair's_order": {"agree": 1, "disagree": 0}, "mean_difference": 0.095, "mean_absolute_difference_as_percent_of_the_mean_size": 0.0, "mean_absolute_difference_in_changes_between_members_as_percent_of_their_mean_size": 0.8}}}, {"quantity": "shift from free Ru(EtCp)2's C bonded to H, 2 C and Ru, in eV", "methods_and_checks": ["Plane-wave PAW DFT in VASP 6.6.1, as the difference of total energies with and without a core hole, corrected on a surface for the hole's periodic images. Each functional takes the same structure, which r²SCAN+rVV10 in our DFT code relaxed, mostly from a learned potential's proposal. Each element's binding energies are tied to one measured line, so the functionals' agreement on their size shows little, and it's their changes between members that test them. The runs have a frozen core, and on our test molecules r²SCAN's 2p shifts of Al, Si, P and S were on average 6 to 7% larger than all-electron PySCF's, by up to 0.6 eV, and some metals' were off by as large a share or more. A small shift whose initial- and final-state parts nearly cancel can be off by a larger one. A member with unlike atoms of an element gives the sort that its note names. Unless the quantity names an element, that atom can be of another element from one member to the next, as the one that binds comes first. Outside metals each face has its own zero, its vacuum level, so a change of binding energy between faces includes that of their potentials, and spectra wouldn't show it as it stands. Members can differ in their site and coverage, and their own records have the known errors."], "members": [{"member": "bare α-Al₂O₃(0001)", "note": "1s of C in Ru(EtCp)2, bonded to H, 2 C and Ru; counted from free Ru(EtCp)2's C bonded to H, 2 C and Ru (the one at 289.88 eV in r²SCAN, 1.43, 1.43 and 2.18 Å from its heavy neighbours); its sort is unchecked against measurements. Of its like atoms that share a line, only the one with the hole gives the shift. They differ in the gas, so a step to another member can include a change of atom.", "r²SCAN": 0.28, "HSE06": 0.27, "PBEsol": 0.23}, {"member": "hydroxylated α-Al₂O₃(0001), with 15.3 bridging OH per nm²", "note": "1s of C in Ru(EtCp)2 (which has no bond to the surface), bonded to H, 2 C and Ru; counted from free Ru(EtCp)2's C bonded to H, 2 C and Ru (the mean of 8 such atoms, at 289.82 eV in r²SCAN, which lie from 289.76 to 289.88); its sort is unchecked against measurements", "r²SCAN": -0.94, "HSE06": -0.95, "PBEsol": -0.97}], "agreement": {"margin": 0.1, "all methods": {"on_each_member's_sign": {"agree": 2, "disagree": 0}, "on_each_pair's_order": {"agree": 1, "disagree": 0}}, "HSE06 against r²SCAN": {"on_each_member's_sign": {"agree": 2, "disagree": 0}, "on_each_pair's_order": {"agree": 1, "disagree": 0}, "mean_difference": -0.01, "mean_absolute_difference_as_percent_of_the_mean_size": 1.6, "mean_absolute_difference_in_changes_between_members_as_percent_of_their_mean_size": 0.0}, "PBEsol against r²SCAN": {"on_each_member's_sign": {"agree": 2, "disagree": 0}, "on_each_pair's_order": {"agree": 1, "disagree": 0}, "mean_difference": -0.04, "mean_absolute_difference_as_percent_of_the_mean_size": 6.6, "mean_absolute_difference_in_changes_between_members_as_percent_of_their_mean_size": 1.6}}}, {"quantity": "shift from free Ru(EtCp)2's C bonded to 3 C and Ru, in eV", "methods_and_checks": ["Plane-wave PAW DFT in VASP 6.6.1, as the difference of total energies with and without a core hole, corrected on a surface for the hole's periodic images. Each functional takes the same structure, which r²SCAN+rVV10 in our DFT code relaxed, mostly from a learned potential's proposal. Each element's binding energies are tied to one measured line, so the functionals' agreement on their size shows little, and it's their changes between members that test them. The runs have a frozen core, and on our test molecules r²SCAN's 2p shifts of Al, Si, P and S were on average 6 to 7% larger than all-electron PySCF's, by up to 0.6 eV, and some metals' were off by as large a share or more. A small shift whose initial- and final-state parts nearly cancel can be off by a larger one. A member with unlike atoms of an element gives the sort that its note names. Unless the quantity names an element, that atom can be of another element from one member to the next, as the one that binds comes first. Outside metals each face has its own zero, its vacuum level, so a change of binding energy between faces includes that of their potentials, and spectra wouldn't show it as it stands. Members can differ in their site and coverage, and their own records have the known errors."], "members": [{"member": "bare α-Al₂O₃(0001)", "note": "1s of C in Ru(EtCp)2, bonded to 3 C and Ru; counted from free Ru(EtCp)2's C bonded to 3 C and Ru; its sort is unchecked against measurements", "r²SCAN": 0.4, "HSE06": 0.37, "PBEsol": 0.36}, {"member": "hydroxylated α-Al₂O₃(0001), with 15.3 bridging OH per nm²", "note": "1s of C in Ru(EtCp)2 (which has no bond to the surface), bonded to 3 C and Ru; counted from free Ru(EtCp)2's C bonded to 3 C and Ru; its sort is unchecked against measurements", "r²SCAN": -0.84, "HSE06": -0.85, "PBEsol": -0.87}], "agreement": {"margin": 0.1, "all methods": {"on_each_member's_sign": {"agree": 2, "disagree": 0}, "on_each_pair's_order": {"agree": 1, "disagree": 0}}, "HSE06 against r²SCAN": {"on_each_member's_sign": {"agree": 2, "disagree": 0}, "on_each_pair's_order": {"agree": 1, "disagree": 0}, "mean_difference": -0.02, "mean_absolute_difference_as_percent_of_the_mean_size": 3.2, "mean_absolute_difference_in_changes_between_members_as_percent_of_their_mean_size": 1.6}, "PBEsol against r²SCAN": {"on_each_member's_sign": {"agree": 2, "disagree": 0}, "on_each_pair's_order": {"agree": 1, "disagree": 0}, "mean_difference": -0.035, "mean_absolute_difference_as_percent_of_the_mean_size": 5.6, "mean_absolute_difference_in_changes_between_members_as_percent_of_their_mean_size": 0.8}}}, {"quantity": "shift from free Ru(EtCp)2's C bonded to 3 H and C, in eV", "methods_and_checks": ["Plane-wave PAW DFT in VASP 6.6.1, as the difference of total energies with and without a core hole, corrected on a surface for the hole's periodic images. Each functional takes the same structure, which r²SCAN+rVV10 in our DFT code relaxed, mostly from a learned potential's proposal. Each element's binding energies are tied to one measured line, so the functionals' agreement on their size shows little, and it's their changes between members that test them. The runs have a frozen core, and on our test molecules r²SCAN's 2p shifts of Al, Si, P and S were on average 6 to 7% larger than all-electron PySCF's, by up to 0.6 eV, and some metals' were off by as large a share or more. A small shift whose initial- and final-state parts nearly cancel can be off by a larger one. A member with unlike atoms of an element gives the sort that its note names. Unless the quantity names an element, that atom can be of another element from one member to the next, as the one that binds comes first. Outside metals each face has its own zero, its vacuum level, so a change of binding energy between faces includes that of their potentials, and spectra wouldn't show it as it stands. Members can differ in their site and coverage, and their own records have the known errors."], "members": [{"member": "bare α-Al₂O₃(0001)", "note": "1s of C in Ru(EtCp)2, bonded to 3 H and C; the mean of 1 at 0.00 and 1 at 0.39 in r²SCAN; counted from free Ru(EtCp)2's C bonded to 3 H and C; its sort is unchecked against measurements", "r²SCAN": 0.2, "HSE06": 0.19, "PBEsol": 0.15}, {"member": "hydroxylated α-Al₂O₃(0001), with 15.3 bridging OH per nm²", "note": "1s of C in Ru(EtCp)2 (which has no bond to the surface), bonded to 3 H and C; counted from free Ru(EtCp)2's C bonded to 3 H and C; its sort is unchecked against measurements", "r²SCAN": -0.97, "HSE06": -0.97, "PBEsol": -1.01}], "agreement": {"margin": 0.1, "all methods": {"on_each_member's_sign": {"agree": 2, "disagree": 0}, "on_each_pair's_order": {"agree": 1, "disagree": 0}}, "HSE06 against r²SCAN": {"on_each_member's_sign": {"agree": 2, "disagree": 0}, "on_each_pair's_order": {"agree": 1, "disagree": 0}, "mean_difference": -0.005, "mean_absolute_difference_as_percent_of_the_mean_size": 0.9, "mean_absolute_difference_in_changes_between_members_as_percent_of_their_mean_size": 0.9}, "PBEsol against r²SCAN": {"on_each_member's_sign": {"agree": 2, "disagree": 0}, "on_each_pair's_order": {"agree": 1, "disagree": 0}, "mean_difference": -0.045, "mean_absolute_difference_as_percent_of_the_mean_size": 7.7, "mean_absolute_difference_in_changes_between_members_as_percent_of_their_mean_size": 0.9}}}, {"quantity": "shift from free Ru(EtCp)2's C bonded to 2 H and 2 C, in eV", "methods_and_checks": ["Plane-wave PAW DFT in VASP 6.6.1, as the difference of total energies with and without a core hole, corrected on a surface for the hole's periodic images. Each functional takes the same structure, which r²SCAN+rVV10 in our DFT code relaxed, mostly from a learned potential's proposal. Each element's binding energies are tied to one measured line, so the functionals' agreement on their size shows little, and it's their changes between members that test them. The runs have a frozen core, and on our test molecules r²SCAN's 2p shifts of Al, Si, P and S were on average 6 to 7% larger than all-electron PySCF's, by up to 0.6 eV, and some metals' were off by as large a share or more. A small shift whose initial- and final-state parts nearly cancel can be off by a larger one. A member with unlike atoms of an element gives the sort that its note names. Unless the quantity names an element, that atom can be of another element from one member to the next, as the one that binds comes first. Outside metals each face has its own zero, its vacuum level, so a change of binding energy between faces includes that of their potentials, and spectra wouldn't show it as it stands. Members can differ in their site and coverage, and their own records have the known errors."], "members": [{"member": "bare α-Al₂O₃(0001)", "note": "1s of C in Ru(EtCp)2, bonded to 2 H and 2 C; counted from free Ru(EtCp)2's C bonded to 2 H and 2 C; its sort is unchecked against measurements", "r²SCAN": -0.02, "HSE06": -0.03, "PBEsol": -0.07}, {"member": "hydroxylated α-Al₂O₃(0001), with 15.3 bridging OH per nm²", "note": "1s of C in Ru(EtCp)2 (which has no bond to the surface), bonded to 2 H and 2 C; counted from free Ru(EtCp)2's C bonded to 2 H and 2 C; its sort is unchecked against measurements", "r²SCAN": -0.74, "HSE06": -0.74, "PBEsol": -0.77}], "agreement": {"margin": 0.1, "all methods": {"on_each_member's_sign": {"agree": 1, "disagree": 0, "too_close_to_tell": 1}, "on_each_pair's_order": {"agree": 1, "disagree": 0}}, "HSE06 against r²SCAN": {"on_each_member's_sign": {"agree": 1, "disagree": 0, "too_close_to_tell": 1}, "on_each_pair's_order": {"agree": 1, "disagree": 0}, "mean_difference": -0.005, "mean_absolute_difference_as_percent_of_the_mean_size": 1.3, "mean_absolute_difference_in_changes_between_members_as_percent_of_their_mean_size": 1.4}, "PBEsol against r²SCAN": {"on_each_member's_sign": {"agree": 1, "disagree": 0, "too_close_to_tell": 1}, "on_each_pair's_order": {"agree": 1, "disagree": 0}, "mean_difference": -0.04, "mean_absolute_difference_as_percent_of_the_mean_size": 10.5, "mean_absolute_difference_in_changes_between_members_as_percent_of_their_mean_size": 2.8}}}]}